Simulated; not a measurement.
{"formula": "Gd3CuSnS7", "space_group": "P6_3", "property": "refractive index and optical absorption", "method": {"name": "r²SCAN by independent particles, moved to HSE06's gap, without excitons, local fields, phonons or spin–orbit coupling", "program": "dft", "known_error": "We have no test on magnets, and in our tests on 54 other crystals with direct gaps over 1.2 eV, it missed the refractive index measured below the gap by 3% on average."}, "notes": ["In a magnet one shift for all transitions is crude, and those within an ion's own shell, which colour many such crystals, are missing. r²SCAN misplaces the f levels of Gd, so the transitions from or to them are unreliable.", "The onsets share the error of HSE06's gap. In our tests on 80 compounds of Cu or Ag, HSE06 missed the measured gap by 0.35 eV on average, and was usually too narrow.", "Coordinates of k are in the reciprocal axes of the conventional cell.", "The remaining notes are on the crystal's structure and ground state.", "The gap in r²SCAN is typically 20 to 30% too narrow, by our tests.", "r²SCAN can choose the wrong magnetic order, or give one to a crystal that really has none."], "caution": "The crystal's structure or ground state is in some doubt; see the notes after the results.", "values": {"refractive_index_at_long_wavelengths": 2.61, "electronic_permittivity": 6.82, "refractive_index_at_589_nm": 2.8, "refractive_index_at_589_nm_by_polarisation": {"across c": 2.82, "along c": 2.77}, "birefringence_at_long_wavelengths": 0.034, "birefringence_at_589_nm": 0.056, "abbe_number": null, "onset_of_direct_absorption_at_1_per_μm_eV": 2.76, "onset_above_band_gap_eV": 0.2, "onset_of_direct_absorption_at_10_per_μm_eV": 3.16, "direct_absorption_at_589_nm_per_μm": 0, "efficiency_of_an_ideal_solar_cell_0.5_μm_thick_by_direct_absorption_percent": 7.5}, "structure": {"cell": {"a": 9.825, "c": 6.261}, "sites": [["Gd", "6c", 0.151, 0.3601, 0], ["Cu", "2a", 0, 0, 0.1086], ["Sn", "2b", "1/3", "2/3", 0.4331], ["S", "2b", "1/3", "2/3", 0.8132], ["S", "6c", 0.0836, 0.5622, 0.2573], ["S", "6c", 0.1133, 0.2588, 0.5777]], "relaxed_in": "r²SCAN", "starting_structure": "a calculated one from the Materials Project"}, "ground_state": {"method": "r²SCAN", "program": "dft", "energy_above_hull_meV_per_atom": 0, "magnetic_order": "ferrimagnetic", "kind_of_order_is_decided_in_this_method": false}, "notes_on_the_results": {"notes": ["Every transition is moved up by 0.73 eV, which makes the least direct gap 2.56 eV, as in HSE06. That is also its band gap.", "The transition across r²SCAN's least direct gap, at a point near k = (0, 0, 0.35), is weak: its Kane energy 2|p|²/m is 0.01 eV, as a mean over polarisations (0.00 across c and 0.03 along c). That is summed over the 2 transitions within about 0.03 eV of the lowest. The first transition at that point whose mean Kane energy is 1 eV or more lies 1.35 eV higher.", "Some polarisation reaches 1 per μm at 2.74 eV, and at 2.88 eV all of them do, a spread of 0.14 eV. By axis, it is first reached at 2.74 eV across c and 2.88 eV along c.", "Up to 10 eV, the mean ε₂, smoothed by 0.1 eV, has a peak of 9.3 at 6.8 eV.", "The mean index rises by 0.1957 from 656 to 486 nm, for an Abbe number of 9.2, which doesn't count, since the crystal absorbs at or near those wavelengths.", "Sunlight (AM1.5G) offers 5.5 mA/cm² above the band gap of 2.56 eV, of which a film 500 nm thick on a mirror, with no reflection at its front, absorbs 3.6. With only the radiative loss of a perfect absorber with that gap, a film's efficiency would be 7.5%.", "The remaining notes are on the crystal's structure and ground state.", "The magnetic order is undecided, since the lowest states are too close to rank with confidence."]}, "run_times": {"this_property": ["HSE06 single point with band energies (24 atoms, 36 k-points, bands at 7 k-points, spin-polarised): 2.5 min on 32 vCPUs (AMD EPYC).", "r²SCAN single point with independent-particle optics (24 atoms, 96 k-points, 307 bands, k·p interpolation between the k-points, spin-polarised): 3.1 min on 16 vCPUs (AMD EPYC).", "r²SCAN single point with independent-particle optics (24 atoms, 96 k-points, 1 k-point for the optics, 112 empty bands, spin-polarised): 4.7 min on 16 vCPUs (AMD EPYC).", "Together these used 3.4 vCPU-hours."]}}